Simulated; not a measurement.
{"formula": "Cs4RbPu3O12", "space_group": "I4/mmm", "property": "Bader charges", "method": {"name": "r²SCAN+U (U = 1 eV on Pu), with Bader's analysis of the density", "program": "our DFT code", "known_error": "In our tests on over 100 crystals, our DFT code's and VASP's mean charges of an element differed by 0.01 e in the median, and by about 0.3 e at most, in perchlorates, where our DFT code's match a calculation with all the electrons."}, "notes": ["Sites are numbered by element in the order of the structure's list, and are given only where an element's atoms differ by 0.05 e or more.", "A Bader charge is not an oxidation state: in a salt it's usually smaller, and in an alloy it also counts how the atoms share the space.", "Our own script averages the atoms' charges, and gives any maximum of the density on a bond between two like atoms of a non-metal or metalloid to those atoms.", "The values leave out spin–orbit coupling.", "The remaining notes are on the crystal's structure and ground state.", "With spin–orbit coupling a gap in r²SCAN+U is usually too narrow, so it needn't be nearer the real one than the gap without.", "r²SCAN+U can choose the wrong magnetic order, or give one to a crystal that really has none.", "With a U, an order of the f orbitals can distort a crystal far more than it really does."], "caution": "The crystal's structure or ground state is in some doubt; see the notes after the results.", "structure": {"cell": {"a": 9.043, "c": 8.96}, "sites": [["Cs", "8f", 0.25, 0.25, 0.25], ["Rb", "2a", 0, 0, 0], ["Pu", "2b", 0, 0, 0.5], ["Pu", "4c", 0, 0.5, 0], ["O", "4d", 0, 0.5, 0.25], ["O", "4e", 0, 0, 0.2975], ["O", "8i", 0.2973, 0, 0], ["O", "8j", 0.2275, 0.5, 0]], "relaxed_in": "r²SCAN+U (U = 1 eV on Pu)", "starting_structure": "a calculated one from the Alexandria database"}, "values": {"mean_charges_e": {"Cs": 0.86, "Rb": 0.88, "Pu": 2.68, "O": -1.03}, "charges_of_unlike_sites_e": {"Pu1": 2.53, "Pu2": 2.75, "O1": -1.11, "O2": -0.99, "O3": -0.94, "O4": -1.1}, "mean_basin_volumes_Å3": {"Cs": 30.9, "Rb": 22.2, "Pu": 14.3, "O": 14.8}}, "ground_state": {"method": "r²SCAN+U", "program": "our DFT code", "energy_above_hull_meV_per_atom": 8, "magnetic_order": "ferrimagnetic", "kind_of_order_is_decided_in_this_method": false}, "notes_on_the_results": {"notes": ["The remaining notes are on the crystal's structure and ground state.", "The crystal's relaxation began in space group Im-3m with 20 atoms in the primitive cell, and didn't keep that symmetry.", "The ground state's moments on plutonium are the spins alone, without the orbital moments that spin–orbit coupling brings. The real moments on plutonium, and their order, may be quite different, or they may vanish.", "The magnetic order is undecided, since most of the net moment is that of Pu spins, alone or in chains or layers, on which the other spins' couplings largely cancel, and no order was obtained that differs only in that these alternate."]}, "run_times": {"this_property": ["Our DFT code, r²SCAN+U single point with Bader charges (20 atoms, 96 k-points, spin-polarised): 43 s on 16 vCPUs (Intel Xeon)."]}}